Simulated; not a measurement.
{"formula": "CaPd4GaSn2", "space_group": "R-3m", "property": "electric field gradients and quadrupole couplings", "method": {"name": "r²SCAN", "program": "our DFT code", "known_error": "In our tests on 74 crystals, 83 quadrupole couplings of various elements lay typically 10% from the measured ones, and within 25% four times in five, though small ones can be far off."}, "notes": ["The gradients are for atoms at rest. Vzz is the tensor's principal value of largest size. A coupling is the size of eQVzz/h, for the isotope's tabulated quadrupole moment Q (Stone, IAEA, INDC(NDS)-0833, 2021). A site's number counts its element's sites in the structure's order.", "Spin–orbit coupling is left out, which can move the gradients at and beside Sn. In our tests it moved some heavy elements' by next to nothing, and Bi's in Bi₂Se₃ by over half."], "caution": "Some of these results are doubtful; see the notes after them.", "values": {"sites": {"Ca": {"Vzz_1e21_V_per_m2": -0.42, "asymmetry": 0.0, "isotope": "43Ca", "quadrupole_coupling_size_MHz": 0.411, "highest_NQR_line_MHz": 0.088}, "Pd1": {"Vzz_1e21_V_per_m2": 1.59, "asymmetry": 0.0, "isotope": "105Pd", "quadrupole_coupling_size_MHz": 25.3, "highest_NQR_line_MHz": 7.6}, "Pd2": {"Vzz_1e21_V_per_m2": 4.56, "asymmetry": 0.0, "isotope": "105Pd", "quadrupole_coupling_size_MHz": 72.7, "highest_NQR_line_MHz": 21.8}, "Ga": {"Vzz_1e21_V_per_m2": -2.72, "asymmetry": 0.0, "Vzz_axis": "along c (towards a neighbouring Pd)", "isotope": "69Ga", "quadrupole_coupling_size_MHz": 11.3, "highest_NQR_line_MHz": 5.63}, "Sn": {"Vzz_1e21_V_per_m2": 11.5, "asymmetry": 0.0}}}, "structure": {"cell": {"a": 4.511, "c": 25.833}, "sites": [["Ca", "3a", 0, 0, 0], ["Pd", "6c", 0, 0, 0.1387], ["Pd", "6c", 0, 0, 0.4047], ["Ga", "3b", 0, 0, 0.5], ["Sn", "6c", 0, 0, 0.2482]], "relaxed_in": "r²SCAN", "starting_structure": "a calculated one from the Alexandria database"}, "ground_state": {"method": "r²SCAN", "program": "our DFT code", "energy_above_hull_meV_per_atom": 85, "magnetic_order": "none"}, "notes_on_the_results": {"notes": ["By Löwdin's projections, Ga's p orbital along the axis of Vzz holds 0.71 electrons, and the two across it 0.74 each on average. These counts move charge from anions to cations, so they compare only between sites with like neighbours, and to about 0.03 electron. In our tests an imbalance of under 0.2 electron followed the gradient poorly.", "The gradient at Pd1 and Pd2 is what is left of large parts that cancel. In our repeats of gradients over 0.3 × 10²¹ V/m² that passed our other checks, our DFT code's and VASP's sizes differed by over a quarter at 3 of 36 sites of Pd and 12 of 55 of Pt.", "At Ca, Pd1, Pd2 and Sn, a coarser mesh of k-points may change the gradient by up to a quarter, or by 0.04 × 10²¹ V/m² where it is small."]}, "run_times": {"this_property": ["Our DFT code, r²SCAN single point with electric field gradients, 2 runs (8 atoms): 10 s (1,372 k-points) and 18 s (2,916 k-points) on 16 vCPUs.", "Our DFT code, r²SCAN single point (8 atoms, 722 k-points): 28 s on 4 vCPUs (AMD EPYC).", "Together these used 9.3 vCPU-minutes."]}}